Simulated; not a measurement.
{"formula": "HoVO3", "space_group": "Pnma", "property": "lattice thermal conductivity", "of": {"temperature_K": 300}, "method": {"name": "the phonons' Boltzmann equation with three-phonon, four-phonon and isotope scattering but none by spins, and wave-like tunnelling between branches, on forces from r²SCAN+U", "program": "Our DFT code, phono3py 4.13 and FourPhonon 1.3, with our own scripts for the force constants", "known_error": "In our test of r²SCAN near 300 K on 44 crystals that are bonded in three dimensions, it lay typically 13% above single crystals' measured values and 50% above polycrystals', and one in ten was off by a factor of 2. None of those was a metal or a magnet, or held hydrogen."}, "notes": ["The conductivity is a mean over directions, for the perfect lattice as it is at 0 K, whether or not that survives to this temperature.", "The force constants were fitted to the forces in 70 randomly displaced supercells, with Born charges found by perturbation theory in our DFT code with PBEsol+U, on the crystal as relaxed in that, with a U of 2.4 eV on V.", "The forces are those of the antiferromagnetic state that was calculated, at 0 K. Heat that the spins carry is left out, and so is their scattering of phonons. That scattering would lower the lattice's part, above all where the spins are disordered. In our test at 300 K, MnF₂, MnO and MnTe, and NiO and Fe₂O₃ with a U, came out at 0.7 to 1.4 times their measured conductivities, but Cr₂O₃ at 3.4 times.", "The strongest bonds set the cubic forces' share, which says little of a loosely held atom.", "The carriers' medians are weighted by the heat that each mode carries, and that of the free path needn't be the product of the other two. These medians follow whichever modes still carry the heat, so more scattering can raise them.", "Branches are counted from the lowest at each wavevector.", "The phonons' mesh has 315 wavevectors, and a listed mode's share of the heat is that of all its equivalent wavevectors together. The modes nearest Γ also stand for the longer waves that the mesh misses, so their shares, and those of the lowest frequencies, depend on the mesh.", "Tunnelling between branches is in the conductivity, and is left out of the shares of the heat and of the medians.", "The 4f levels of Ho, which scatter phonons and hold heat in a real crystal, are left out.", "An element's sites are numbered in the order in which the structure lists them.", "The heat capacity and the diffusivity too are the vibrations' alone.", "Wavevectors q are in the reciprocal axes of the conventional cell.", "Our tests of these vibrations against measurement had no crystal with a partly filled 4f shell in the core.", "The remaining notes are on the crystal's structure and ground state.", "Ho is calculated as trivalent, with its 4f electrons held in the core, so their moment and levels are left out. Its PAW file is pslibrary's, regenerated with an added f projector that was set by agreement with VASP.", "In our tests on oxides, the gap in r²SCAN with a U missed measured ones by 0.5 eV on average, and was about as often too wide as too narrow.", "r²SCAN+U can choose the wrong magnetic order, or give one to a crystal that really has none."], "structure": {"cell": {"a": 5.597, "b": 7.519, "c": 5.264}, "sites": [["Ho", "4c", 0.0725, 0.25, 0.4758], ["V", "4a", 0, 0, 0], ["O", "4c", 0.4598, 0.25, 0.6176], ["O", "8d", 0.2008, 0.5595, 0.6844]], "relaxed_in": "r²SCAN+U (U = 1 eV on V)", "starting_structure": "a measured one from the Crystallography Open Database"}, "values": {"conductivity_W_per_m_K": 6.6, "conductivity_by_axis_W_per_m_K": {"a": 7.2, "b": 6.3, "c": 6.4}, "isotopically_pure_conductivity_W_per_m_K": 6.7, "conductivity_in_100_nm_grains_W_per_m_K": 4.2, "conductivity_by_axis_within_one_100_nm_grain_W_per_m_K": {"a": 4.3, "b": 4.2, "c": 4.0}, "frequency_below_which_heat_is_carried_in_100_nm_grains_cm-1": {"50%": 78, "90%": 314}, "percent_of_heat_by_the_lowest_three_branches_in_100_nm_grains": 57, "lattice_thermal_diffusivity_mm2_per_s": 2.3, "isochoric_heat_capacity_MJ_per_m3_K": 2.92, "heat_carriers": {"median_free_path_nm": 56, "median_speed_km_per_s": 2.9, "median_lifetime_ps": 17, "percent_of_heat_capacity_that_carries_half_the_heat": 0.53}, "frequency_below_which_heat_is_carried_cm-1": {"50%": 62, "90%": 268}, "percent_of_heat_by_frequency_cm-1": {"0 to 50": 31, "50 to 100": 46, "100 to 150": 5, "150 to 200": 2, "200 to 250": 5, "250 to 300": 5, "300 to 350": 2, "350 to 400": 2, "over 400": 3}, "percent_of_heat_by_branch": {"1": 22, "2": 23, "3": 28, "4": 4, "5": 1, "6": 1, "7 to 60": 22}, "modes_that_carry_the_most_heat": [{"branch": 3, "at": "q = (1/7, 0, 0)", "equivalent_wavevectors": 2, "frequency_cm-1": 56, "speed_km_per_s": 6.2, "lifetime_ps": 46, "percent_of_heat": 6.6}, {"branch": 3, "at": "q = (0, 0, 1/9)", "equivalent_wavevectors": 2, "frequency_cm-1": 44, "speed_km_per_s": 6.0, "lifetime_ps": 64, "percent_of_heat": 6.4}, {"branch": 3, "at": "q = (1/7, 1/5, 0)", "equivalent_wavevectors": 4, "frequency_cm-1": 78, "speed_km_per_s": 5.2, "lifetime_ps": 22, "percent_of_heat": 3.8}, {"branch": 3, "at": "q = (0, 1/5, 1/9)", "equivalent_wavevectors": 4, "frequency_cm-1": 66, "speed_km_per_s": 5.0, "lifetime_ps": 22, "percent_of_heat": 3.4}, {"branch": 3, "at": "q = (1/7, 0, 1/9)", "equivalent_wavevectors": 4, "frequency_cm-1": 69, "speed_km_per_s": 5.6, "lifetime_ps": 17, "percent_of_heat": 3.1}, {"branch": 1, "at": "q = (1/7, 0, 1/9)", "equivalent_wavevectors": 4, "frequency_cm-1": 34, "speed_km_per_s": 3.0, "lifetime_ps": 58, "percent_of_heat": 3.0}, {"branch": 3, "at": "q = (0, 1/5, 0)", "equivalent_wavevectors": 2, "frequency_cm-1": 53, "speed_km_per_s": 5.4, "lifetime_ps": 24, "percent_of_heat": 2.7}, {"branch": 2, "at": "q = (1/7, 0, 1/9)", "equivalent_wavevectors": 4, "frequency_cm-1": 37, "speed_km_per_s": 3.3, "lifetime_ps": 35, "percent_of_heat": 2.3}], "heat_capacity_weighted_anharmonic_linewidth_percent_of_frequency": 1.9, "cubic_forces_at_classical_thermal_displacements_percent_of_harmonic": 15, "four_phonon_percent_of_heat_carrying_phonons_scattering": 6, "tunnelling_percent_of_conductivity": 7}, "ground_state": {"method": "r²SCAN+U", "program": "our DFT code", "energy_above_hull_meV_per_atom": 0, "magnetic_order_without_4f_moments": "antiferromagnetic"}, "notes_on_the_results": {"notes": ["The conductivity would be 6% higher without four-phonon scattering, and unchanged in the relaxation-time approximation.", "Our own correction for the longest sound waves, which phono3py's mesh samples poorly, gives 17% of the conductivity.", "The grains' walls are taken to scatter every phonon. The conductivity in grains includes 0.44 W/(m K) of tunnelling, which was calculated again with the walls' scattering added to the modes' widths. The values by axis within one grain include tunnelling.", "Tunnelling isn't calculated again for the mean values without four-phonon scattering and with one isotope of each element, but is held at 0.43 W/(m K).", "By the fitted force constants, the lowest optical mode at Γ is 79 cm⁻¹, moving the atoms mostly along b, with 84% of its kinetic energy on Ho and 10% on O (10% on O2); and the lowest mode of the waves that double the cell, at q = (0, 1/2, 0), is 65 cm⁻¹, moving the atoms mostly along c, with 72% of its kinetic energy on Ho, 14% on O (10% on O2) and 13% on V. A mode can be low because its atoms are heavy, so these shares needn't show which atom is held most loosely.", "A separate calculation of its harmonic spectrum, by frozen waves, found no imaginary mode at its own wavevectors."]}, "run_times": {"this_property": ["Drawing of randomly displaced supercells: 2 s on 4 vCPUs (AMD EPYC).", "Our DFT code, r²SCAN+U single point, 74 runs (spin-polarised): from 46 s (60 atoms, 12 k-points) to 7.5 min (100 atoms, 9 k-points) on 16 vCPUs, summing to 3.0 h.", "Our DFT code, PBEsol+U single point, 4 runs (20 atoms, spin-polarised): from 13 s (24 k-points, light settings) to 37 s (54 k-points) on 4 vCPUs (AMD EPYC), summing to 93 s.", "Our DFT code, PBEsol+U single point (20 atoms, 200 k-points, spin-polarised): 28 s on 16 vCPUs (AMD EPYC).", "Our DFT code, PBEsol+U search for the lowest filling of the orbitals, 2 runs (20 atoms, 18 k-points, spin-polarised, light settings): 14 to 65 s each on 4 vCPUs (AMD EPYC).", "Our DFT code, PBEsol+U relaxation (20 atoms, 54 k-points, spin-polarised, 5 steps): 46 s on 16 vCPUs (AMD EPYC).", "Our DFT code, PBEsol+U single point with band energies, 3 runs (20 atoms, 200 k-points, spin-polarised): from 21 s (bands at 42 k-points) to 31 s (bands at 101 k-points) on 16 vCPUs (AMD EPYC), summing to 73 s.", "Our DFT code, PBEsol+U DFPT permittivity and Born charges with their ground state (20 atoms, 96 k-points, 384-point k-mesh for the field's response in a reduced basis, spin-polarised): 5.3 min on 16 vCPUs (AMD EPYC).", "phono3py and FourPhonon, phonon Boltzmann transport with three-phonon scattering and randomly sampled four-phonon processes, after a fit of force constants to given forces (20 atoms, 315 three-phonon q-points): 5.3 min on 16 vCPUs (AMD EPYC).", "Together these used 52 vCPU-hours."]}}